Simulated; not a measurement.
{"formula": "Zr4Co3Zn", "space_group": "Pmm2", "property": "magnetic moments under pressure", "method": {"name": "r²SCAN, from cells of slightly less and more volume with the shape and atoms relaxed, at 0 K", "program": "dft", "known_error": "In our tests of r²SCAN on three strongly magnetic metals, the net moment's fall with pressure was within 12% of the measured one in two of them, but three times too small in YFe₂, and in 29 crystals whose d ln m/d ln V was 1 or more, another meta-GGA found no magnetic order in half, and typically differed by a factor of two in the rest."}, "notes": ["The remaining notes are on the crystal's structure and ground state.", "r²SCAN puts the magnetic metals Cr, Fe and Co too low in energy beside many of their compounds, so one that has been made can seem unstable, most of all where that element is among its competing phases.", "r²SCAN can give a metal moments that are too large, or that the real one lacks, and can choose the wrong order."], "caution": "Some of these results are doubtful; see the notes after them.", "structure": {"cell": {"a": 3.229, "b": 4.234, "c": 9.953}, "sites": [["Zr", "1a", 0, 0, 0], ["Zr", "1b", 0, 0.5, 0.3031], ["Zr", "1c", 0.5, 0, 0.5123], ["Zr", "1d", 0.5, 0.5, 0.7754], ["Co", "1a", 0, 0, 0.7355], ["Co", "1b", 0, 0.5, 0.5621], ["Co", "1c", 0.5, 0, 0.2282], ["Zn", "1d", 0.5, 0.5, 0.0733]], "relaxed_in": "r²SCAN", "starting_structure": "a calculated one from the Alexandria database"}, "values": {"log_moment_slope_with_log_volume": 2.81, "hydrostatic_bulk_modulus_GPa": 123}, "ground_state": {"method": "r²SCAN", "program": "dft", "energy_above_hull_meV_per_atom": 90, "magnetic_order": "antiferromagnetic"}, "notes_on_the_results": {"notes": ["With 2% less and more volume (steps of 0.02 in ln V), and the shape and atoms relaxed, in the same magnetic order, the pressure changes by +2.55 and −2.35 GPa, which is a bulk modulus of 123 GPa. Each 1% of volume changes a by 0.40%, b by 0.32% and c by 0.27%.", "The integral of the spin density's size, which is 0.57 μB per atom, changes by −5.70% when squeezed and by +5.56% when stretched, so d ln m/d ln V is 2.81.", "Its elastic constants didn't settle whether the structure is mechanically stable, and these results are for it with its symmetry kept.", "The remaining notes are on the crystal's structure and ground state.", "In its magnetic order, a distortion shifts atoms by up to 0.01 Å, which is averaged out in the structure that is given."]}, "run_times": {"this_property": ["r²SCAN relaxation in a fixed cell, 9 runs (16 atoms, 330 k-points, spin-polarised): from 46 s (2 steps) to 3.5 min (4 steps) on 16 vCPUs, summing to 18 min."]}}